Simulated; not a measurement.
{"series": "Defects on a site of Ta in WC-type TaN", "what_changes": "the guest", "about": "These values are gathered from the members' own records, and the series may have further members that aren't given here. A pair of members is compared in the methods that have both. The methods disagree on it if two put it in opposite orders, each by more than any stated margin, and it's otherwise too close to tell if one is within that margin. Signs are counted likewise. A percentage is null where the mean size is within the margin. Agreement between methods doesn't show that they're right.", "quantities": [{"quantity": "the relaxation volume, in Å³", "methods_and_checks": ["Plane-wave PAW DFT, from supercells' stresses, with each method on its own lattice. On about 4×4×4 k-points the main method (PBEsol, or RPBE in Fe, Co and Ni) missed 63 measured volumes of solutes and vacancies in elemental metals by just over 25% of their mean size on average, with every clear sign right, which narrowly fails a mark that was set beforehand. It was worst in iron and for both vacancies that were checked, whose contractions came out about twice the measured ones. No compound was checked. The series' departures from straight lines depend on the k-mesh, and are unsure."], "members": [{"member": "Ag on a site of Ta", "PBEsol": 2.2, "r²SCAN": 2.5, "RPBE": 3.0}, {"member": "Al on a site of Ta", "PBEsol": -1.9, "r²SCAN": -1.9, "RPBE": -1.7}, {"member": "Au on a site of Ta", "PBEsol": 3.4, "r²SCAN": 3.6, "RPBE": 4.1}, {"member": "Be on a site of Ta", "PBEsol": -3.0, "r²SCAN": -2.8, "RPBE": -2.9}, {"member": "Cd on a site of Ta", "PBEsol": 3.5, "r²SCAN": 3.8, "RPBE": 4.4}, {"member": "Co on a site of Ta", "PBEsol": -2.9, "r²SCAN": -2.4, "RPBE": -2.6}, {"member": "Cr on a site of Ta", "PBEsol": -4.8, "r²SCAN": -4.7, "RPBE": -4.7}, {"member": "Cu on a site of Ta", "PBEsol": -1.6, "r²SCAN": -1.6, "RPBE": -1.2}, {"member": "Fe on a site of Ta", "PBEsol": -3.2, "r²SCAN": -2.7, "RPBE": -2.8}, {"member": "Ga on a site of Ta", "PBEsol": 0.3, "r²SCAN": 0.3, "RPBE": 0.9}, {"member": "Ge on a site of Ta", "PBEsol": 0.9, "r²SCAN": 0.9, "RPBE": 1.5}, {"member": "Hf on a site of Ta", "PBEsol": 2.1, "r²SCAN": 2.4, "RPBE": 2.5}, {"member": "In on a site of Ta", "PBEsol": 4.3, "r²SCAN": 4.4, "RPBE": 5.1}, {"member": "Ir on a site of Ta", "PBEsol": 1.1, "r²SCAN": 1.3, "RPBE": 1.5}, {"member": "Li on a site of Ta", "PBEsol": -2.4, "r²SCAN": -2.1, "RPBE": -2.2}, {"member": "Mg on a site of Ta", "PBEsol": -0.3, "r²SCAN": -0.4, "RPBE": 0.0}, {"member": "Mn on a site of Ta", "PBEsol": -2.9, "r²SCAN": -2.0, "RPBE": -2.4}, {"member": "Mo on a site of Ta", "PBEsol": -1.7, "r²SCAN": -1.6, "RPBE": -1.8}, {"member": "Ni on a site of Ta", "PBEsol": -2.5, "r²SCAN": -2.5, "RPBE": -2.1}, {"member": "P on a site of Ta", "PBEsol": -0.4, "r²SCAN": 0.8, "RPBE": 0.5}, {"member": "Pd on a site of Ta", "PBEsol": 0.9, "r²SCAN": 1.2, "RPBE": 1.5}, {"member": "Pt on a site of Ta", "PBEsol": 1.9, "r²SCAN": 2.2, "RPBE": 2.5}, {"member": "Re on a site of Ta", "PBEsol": -2.3, "r²SCAN": -2.2, "RPBE": -2.3}, {"member": "Rh on a site of Ta", "PBEsol": 0.3, "r²SCAN": 0.5, "RPBE": 0.7}, {"member": "Ru on a site of Ta", "PBEsol": -0.6, "r²SCAN": -0.4, "RPBE": -0.3}, {"member": "S on a site of Ta", "PBEsol": 1.4, "r²SCAN": 2.3, "RPBE": 2.4}, {"member": "Sb on a site of Ta", "PBEsol": 4.7, "r²SCAN": 4.7, "RPBE": 5.4}, {"member": "Sc on a site of Ta", "PBEsol": 0.8, "r²SCAN": 1.3, "RPBE": 1.3}, {"member": "Si on a site of Ta", "PBEsol": -1.5, "r²SCAN": -1.4, "RPBE": -1.3}, {"member": "Sn on a site of Ta", "PBEsol": 4.5, "r²SCAN": 4.5, "RPBE": 5.2}, {"member": "Ti on a site of Ta", "PBEsol": -1.8, "r²SCAN": -1.6, "RPBE": -1.7}, {"member": "W on a site of Ta", "PBEsol": -1.6, "r²SCAN": -1.6, "RPBE": -1.7}, {"member": "Y on a site of Ta", "PBEsol": 5.5, "r²SCAN": 6.2, "RPBE": 6.4}, {"member": "Zn on a site of Ta", "PBEsol": -0.4, "r²SCAN": -0.4, "RPBE": 0.1}, {"member": "Zr on a site of Ta", "PBEsol": 2.8, "r²SCAN": 3.2, "RPBE": 3.1}, {"member": "a vacancy of Ta", "PBEsol": -3.8, "r²SCAN": -3.6, "RPBE": -3.6}, {"member": "vanadium on a site of Ta", "PBEsol": -3.8, "r²SCAN": -3.8, "RPBE": -3.8}], "agreement": {"margin": 0.7, "all methods": {"on_each_member's_sign": {"agree": 31, "disagree": 0, "too_close_to_tell": 6}, "on_each_pair's_order": {"agree": 551, "disagree": 0, "too_close_to_tell": 115}}, "r²SCAN against PBEsol": {"on_each_member's_sign": {"agree": 31, "disagree": 0, "too_close_to_tell": 6}, "on_each_pair's_order": {"agree": 557, "disagree": 0, "too_close_to_tell": 109}, "mean_difference": 0.249, "mean_absolute_difference_as_percent_of_the_mean_size": 11.2, "mean_absolute_difference_in_changes_between_members_as_percent_of_their_mean_size": 9.6}, "RPBE against PBEsol": {"on_each_member's_sign": {"agree": 31, "disagree": 0, "too_close_to_tell": 6}, "on_each_pair's_order": {"agree": 562, "disagree": 0, "too_close_to_tell": 104}, "mean_difference": 0.427, "mean_absolute_difference_as_percent_of_the_mean_size": 19.3, "mean_absolute_difference_in_changes_between_members_as_percent_of_their_mean_size": 10.9}}}]}